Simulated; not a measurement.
{"formula": "Ba2NbWO6", "space_group": "Fm-3m", "property": "magnetic ground state among collinear orders", "method": {"name": "r²SCAN+U (U = 3 eV on W)", "program": "dft", "known_error": "On oxides and halides with a U in our tests, it told rightly whether a magnet has a net moment or is an antiferromagnet in 158 of 184, missed measured ordered moments by 0.3 μB on average, and gave an order to 10 of 11 that really have none. Its competing phases and elements may have used any of our builds. Put on one zero, their energies agreed within 0.13 meV per atom in nine of ten, but about one magnetic run in fifty ended in another state."}, "notes": ["The moments are spins alone, and a site's is that within a sphere whose radius is about 0.4 of its atom's shortest bond. That holds only a third to three quarters of a 4d or 5d ion's spin.", "The values with spin–orbit coupling rest on a further run, with no atom moved and the spins started along c. All the others leave it out.", "The gap in r²SCAN+U may be too narrow, but a U on Mo or W can also open a gap in a crystal that is really a metal.", "The magnetic orders were compared without spin–orbit coupling, which is strong on W, and can change which is lowest."], "caution": "Some of these results are doubtful; see the notes after them.", "values": {"magnetic_order": "antiferromagnetic", "kind_of_order_is_decided_in_this_method": true, "net_moment_μB_per_formula_unit": 0.0, "site_moments_μB": {"Nb": [0.04, -0.04], "W": [1.33, -1.33]}, "with_spin_orbit": {"sizes_of_spin_moments_μB": {"W": 1.31}}, "without_it_on_the_same_k_points": {"sizes_of_spin_moments_μB": {"W": 1.33}}, "list_of_orders": [{"order": "the ground state's order (spins opposed in 2/3 of the W–W pairs at 5.82 Å)", "energy_meV_per_magnetic_atom": -121}, {"order": "spins opposed in 7/12 of the W–W pairs at 5.82 Å", "energy_meV_per_magnetic_atom": -110}, {"order": "spins opposed in half of the W–W pairs at 5.82 Å", "energy_meV_per_magnetic_atom": -96}, {"order": "parallel spins", "energy_meV_per_magnetic_atom": 0}]}, "structure": {"cell": {"a": 8.22}, "sites": [["Ba", "8c", 0.25, 0.25, 0.25], ["Nb", "4a", 0, 0, 0], ["W", "4b", 0.5, 0.5, 0.5], ["O", "24e", 0.2435, 0, 0]], "relaxed_in": "r²SCAN+U (U = 3 eV on W)", "starting_structure": "a calculated one from the Alexandria database"}, "ground_state": {"method": "r²SCAN+U", "program": "dft", "energy_above_hull_meV_per_atom": 30}, "notes_on_the_results": {"notes": ["By their coarse meshes of k-points, the list's energies can be several meV off.", "The lowest calculated mixture of competing phases rests on the fitted energy of W, with which that metal's compounds are usually off by 0.1 eV for each of its atoms, and seldom by over 0.3. Alloys and other metal-rich compounds of W are left out in r²SCAN+U, and one of them might lower the mixture.", "Spins are opposed in 2/3 of the W–W pairs at 5.81 Å and in none at 8.22 Å. The spins form alternating (100) layers, 4.1 Å apart.", "This is the lowest state found from five collinear starts. The list's distances and energies, per W, are from rougher runs with fewer k-points, on the structure relaxed from parallel spins. With the two compared states relaxed and with the full k-points, this state lies 126 meV per W below parallel spins. The list leaves out the state without moments, which lies at +1609."]}}